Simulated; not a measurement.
{"formula": "Mn3In2Sb3O14", "space_group": "C2/m", "property": "magnetic ground state among collinear orders", "method": {"name": "r²SCAN+U (U = 1.7 eV on Mn)", "program": "dft", "known_error": "On oxides and halides with a U in our tests, it told rightly whether a magnet has a net moment or is an antiferromagnet in 158 of 184, missed measured ordered moments by 0.3 μB on average, and gave an order to 10 of 11 that really have none. Its competing phases and elements may have used one too. Put on one zero, their energies agreed within 0.13 meV per atom in nine of ten, but about one magnetic run in fifty ended in another state."}, "notes": ["The moments are spins alone, and a site's is that within a sphere whose radius is about 0.4 of its atom's shortest bond.", "A label such as Mn1 counts that element's sites, in the structure's order.", "The values with spin–orbit coupling rest on a further run, with no atom moved and the spins started along c. All the others leave it out.", "In our tests on oxides of divalent Mn or Ni, the gap in r²SCAN with a U was mostly too narrow, by up to 1.8 eV."], "caution": "Some of these results are doubtful; see the notes after them.", "structure": {"cell": {"a": 12.165, "b": 7.097, "c": 7.252, "beta": 124.18}, "sites": [["Mn", "2a", 0, 0, 0], ["Mn", "2b", 0, 0.5, 0], ["Mn", "2c", 0, 0, 0.5], ["In", "4f", 0.25, 0.25, 0.5], ["Sb", "2d", 0, 0.5, 0.5], ["Sb", "4e", 0.25, 0.25, 0], ["O", "4i", 0.1271, 0, 0.3815], ["O", "4i", 0.1701, 0, 0.9372], ["O", "4i", 0.4034, 0, 0.6392], ["O", "8j", 0.119, 0.289, 0.6782], ["O", "8j", 0.1285, 0.3009, 0.0901]], "relaxed_in": "r²SCAN+U (U = 1.7 eV on Mn)", "starting_structure": "a calculated one from the Materials Project"}, "values": {"magnetic_order": "ferrimagnetic", "kind_of_order_is_decided_in_this_method": false, "net_moment_μB_per_formula_unit": 4.0, "magnetisation_T": 0.18, "site_moments_μB": {"Mn1": 4.41, "Mn2": 3.35, "Mn3": -4.27, "O3": 0.04}, "with_spin_orbit": {"sizes_of_spin_moments_μB": {"Mn": {"from": 3.35, "to": 4.4}}, "net_spin_moment_μB_per_formula_unit": 4.0}, "without_it_on_the_same_k_points": {"sizes_of_spin_moments_μB": {"Mn": {"from": 3.35, "to": 4.41}}, "net_spin_moment_μB_per_formula_unit": 4.0}, "list_of_orders": [{"order": "spins opposed in none of the Mn1–Mn2 pairs at 3.55 Å, none of the Mn1–Mn3 pairs at 3.63 Å and all of the Mn2–Mn3 pairs at 5.04 Å", "energy_meV_per_magnetic_atom": -2.2}, {"order": "spins opposed in none of the Mn1–Mn2 pairs at 3.55 Å, all of the Mn1–Mn3 pairs at 3.63 Å and none of the Mn2–Mn3 pairs at 5.04 Å", "energy_meV_per_magnetic_atom": -1.9}, {"order": "the ground state's order (spins opposed in none of the Mn1–Mn2 pairs at 3.55 Å, all of the Mn1–Mn3 pairs at 3.63 Å and all of the Mn2–Mn3 pairs at 5.04 Å)", "energy_meV_per_magnetic_atom": -1.7}, {"order": "spins opposed in all of the Mn1–Mn2 pairs at 3.55 Å, all of the Mn1–Mn3 pairs at 3.63 Å and all of the Mn2–Mn3 pairs at 5.04 Å", "energy_meV_per_magnetic_atom": -0.5}, {"order": "parallel spins", "energy_meV_per_magnetic_atom": 0}]}, "ground_state": {"method": "r²SCAN+U", "program": "dft", "energy_above_hull_meV_per_atom": 40}, "notes_on_the_results": {"notes": ["By their coarse meshes of k-points, the list's energies can be several meV off.", "The magnetic order is undecided, since the lowest states are too close to rank with confidence. One of them has opposed spins and no net moment, and the values are for another. Spins are parallel out to 3.55 Å, and opposed in all of the Mn1–Mn3 pairs at 3.63 Å and in all of the Mn2–Mn3 pairs at 5.04 Å.", "No state is clearly lower than this one, of those found from 16 collinear starts. The list's distances and energies, per Mn, are from rougher runs with fewer k-points, on the structure relaxed from parallel spins. With the full k-points, and relaxed only where that promised a gain, this state lies 1.7 meV per Mn below parallel spins. Relaxing this order promised next to no gain, so its structure is the one to which the parallel start relaxed. The list leaves out further states, from −1.5 up.", "The electrons with a U may settle in several states, and this is the lowest that a search found in this cell."]}}